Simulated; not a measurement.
{"formula": "Bi2MgSe4", "space_group": "Fd-3m", "property": "effective masses", "method": {"name": "r²SCAN+rVV10 without spin–orbit coupling or phonons, as the bare bands' conductivity masses, averaged over each edge's carriers at 300 K", "program": "The DFT code and BoltzTraP2 26.3.1", "known_error": "Without spin–orbit coupling, masses in compounds of Tl, Pb, Bi, Po or At can be far off, and in our tests on two lead chalcogenides were about four times the measured ones or more."}, "notes": ["The distance to the next band is the least at one k-point, among the states within 0.1 eV of the edge.", "Spin–orbit coupling on its heavy atoms can change the masses markedly.", "Spin–orbit coupling splits a degenerate valence top, and in our tests on nine cubic crystals made the holes' density-of-states mass 1.8 times lighter.", "The remaining notes are on the crystal's structure and ground state.", "Without spin–orbit coupling, the gap in r²SCAN+rVV10 of a compound of Pb, Bi or Po can be far wider than the real one, as it is in PbTe and Bi₂Te₃.", "With spin–orbit coupling a gap in r²SCAN+rVV10 is usually too narrow, so it needn't be nearer the real one than the gap without."], "values": {"electron_mass_mₑ": 0.26, "electron_density_of_states_mass_mₑ": 0.46, "effective_density_of_conduction_states_at_300_K_per_cm3": 7.7e+18, "conduction_bottom_at": "Γ", "distance_to_the_next_conduction_band_eV": 0.19, "hole_mass_mₑ": 0.74, "hole_density_of_states_mass_mₑ": 3.3, "effective_density_of_valence_states_at_300_K_per_cm3": 1.5e+20, "valence_top_at": "X", "distance_to_the_next_valence_band_eV": 0.0}, "structure": {"origin_choice": 2, "cell": {"a": 11.796}, "sites": [["Bi", "16c", 0, 0, 0], ["Mg", "8b", 0.375, 0.375, 0.375], ["Se", "32e", 0.2481, 0.2481, 0.2481]], "relaxed_in": "r²SCAN+rVV10", "starting_structure": "a calculated one from the Alexandria database"}, "ground_state": {"method": "r²SCAN+rVV10", "program": "dft", "energy_above_hull_meV_per_atom": 56, "magnetic_order": "none"}, "notes_on_the_results": {"notes": ["Two bands meet at the valence top, to within 5 meV."]}, "run_times": {"this_property": ["r²SCAN+rVV10 single point with band energies (14 atoms, 3×3×3 k-mesh, bands at 10 k-points): 17 s on 4 vCPUs (Intel Xeon).", "r²SCAN+rVV10 single point with band energies, 5 runs (14 atoms, 3×3×3 k-mesh): from 16 s (bands at 211 k-points) to 36 s (bands at 320 k-points) on 16 vCPUs, summing to 1.9 min.", "BoltzTraP2, band interpolation and Boltzmann transport (14 atoms, 8 bands, 440 irreducible k-points): 10 s on 4 vCPUs (AMD EPYC).", "Together these used 33 vCPU-minutes."]}}